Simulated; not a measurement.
{"material": "amorphous Sn₅₁In₄₉ oxide", "nominal_atomic_percent": {"In": 17.79, "O": 63.7, "Sn": 18.51}, "how_its_cells_were_made": "The learned potential PET-MAD-S 1.6 cooled 6 melts of about 101 atoms (starting temperature 3600 to 3900 K) at 79 to 250 K/ps, with its pressure corrected to DFT's, to 45% of their starting temperature, and then to 300 K in a few ps. VASP, in r²SCAN+rVV10 without spin, then relaxed each glass's atoms and volume at 0 K. Springs kept the hot anions from pairing. So fast a quench leaves more disorder than a real glass has, and the composition may really crystallise or unmix.", "cell": "Number 5 of 6. One cell's values scatter about the glass's.", "atoms_in_the_cell": {"In": 18, "O": 65, "Sn": 19}, "structure": {"method": "A learned potential's quench, last relaxed in r²SCAN+rVV10 by our DFT code.", "cubic_cell_side_angstrom": 11.061, "positions_angstrom": {"In": [[5.67, 2.4, 8.33], [10.74, 3.2, 0.83], [6.12, 8.64, 5.94], [8.51, 7.8, 8.75], [10.7, 3.18, 5.23], [7.07, 10.95, 9.5], [9.79, 4.65, 8.74], [9.54, 9.69, 0.03], [6.81, 3.99, 10.59], [4.03, 9.14, 2.81], [8.42, 6.34, 5.3], [0.39, 5.94, 3.56], [7.9, 3.51, 2.97], [4.1, 6.0, 1.65], [1.04, 10.14, 7.87], [9.97, 0.4, 3.15], [1.34, 8.27, 1.09], [2.73, 3.0, 3.34]], "O": [[1.94, 7.35, 10.37], [2.87, 4.79, 0.5], [8.72, 10.11, 1.89], [7.14, 2.69, 1.2], [9.7, 3.17, 7.21], [2.66, 1.02, 10.49], [9.94, 7.86, 5.39], [9.88, 7.7, 10.4], [6.52, 6.4, 6.24], [0.12, 5.12, 11.0], [5.18, 0.16, 8.64], [5.81, 10.67, 5.62], [0.44, 1.43, 4.24], [7.75, 9.01, 7.17], [1.47, 3.33, 6.15], [3.8, 2.36, 7.4], [7.54, 1.96, 9.19], [0.54, 9.89, 0.08], [2.08, 3.44, 9.44], [9.43, 4.51, 1.89], [6.52, 7.06, 9.03], [4.65, 8.64, 10.3], [0.44, 1.04, 8.3], [3.35, 1.21, 4.32], [10.09, 2.91, 9.91], [2.75, 7.43, 2.34], [5.79, 0.17, 0.2], [5.84, 10.36, 2.8], [4.14, 4.72, 3.34], [5.02, 2.87, 10.28], [6.36, 4.35, 8.43], [5.69, 5.66, 0.36], [9.18, 10.91, 9.46], [4.03, 5.53, 6.24], [1.37, 6.65, 5.27], [0.25, 10.19, 5.86], [2.49, 0.27, 6.62], [4.48, 8.04, 7.22], [0.95, 10.38, 2.81], [10.01, 5.14, 4.85], [8.97, 2.22, 4.26], [6.5, 1.88, 3.65], [1.87, 8.05, 7.34], [5.52, 7.96, 1.8], [4.68, 7.5, 4.45], [0.97, 4.02, 3.38], [8.56, 10.52, 4.47], [9.24, 6.27, 7.44], [3.1, 10.17, 1.16], [10.46, 1.13, 1.24], [3.63, 6.03, 8.95], [7.38, 8.03, 4.33], [0.6, 5.63, 8.25], [10.84, 7.16, 2.02], [6.08, 2.1, 6.25], [10.4, 8.8, 7.88], [4.15, 2.23, 1.83], [2.65, 9.87, 9.13], [7.1, 5.08, 4.03], [7.5, 9.08, 10.35], [7.93, 7.32, 1.33], [1.66, 2.41, 1.35], [8.74, 0.54, 6.83], [2.95, 9.38, 4.66], [8.43, 5.31, 10.28]], "Sn": [[9.55, 6.22, 0.69], [9.39, 9.68, 6.18], [4.36, 0.91, 6.08], [7.47, 1.05, 5.25], [5.34, 5.91, 7.85], [9.48, 1.6, 8.49], [5.87, 1.21, 1.9], [1.38, 0.38, 1.06], [1.86, 2.35, 7.74], [3.26, 2.86, 0.06], [1.67, 10.99, 4.69], [5.32, 5.56, 4.71], [7.3, 8.89, 2.59], [3.07, 7.57, 5.71], [1.79, 5.41, 9.9], [4.08, 10.64, 10.35], [3.26, 8.01, 8.96], [6.3, 7.54, 10.98], [0.07, 7.05, 6.88]]}}, "density": {"method": "The volume that VASP's r²SCAN+rVV10 gave after the learned potential's quench.", "known_error": "It was 4% from the measured density (root mean square) in 45 oxide glasses and dense films.", "g_per_cm3": 6.58}, "thermal_conductivity": {"method": "Calculated by the harmonic theory of Allen and Feldman, in r²SCAN+rVV10 without spin, by our plane-wave PAW DFT code. That relaxed the cell's atoms again at its volume, to 0.003 eV/Å, and found its force constants by perturbation theory, at 500 eV and Γ. They were interpolated to 4×4×4 wavevectors, with the long-ranged forces of the Born charges. A mode's diffusivity sums its couplings to the others by the heat flux, and we gave that sum's delta function a Gaussian's standard deviation of 1 meV, which is four spacings of the lower half of the modes. The modes have Bose–Einstein statistics, and the structure is frozen at every temperature. Anharmonicity, the long free paths of sound waves, any electrons' heat and a film's interfaces are left out.", "known_error": "It usually reads low, and it failed its check on films. For about 55 bulk oxide glasses at room temperature, it gave a median 0.8 of the measured value, and 0.65 to 1.1 for eight in ten. About a quarter of those were measured as diffusivities, which we multiplied by our own heat capacities. For 19 oxide and nitride films the median was 0.8 too, but that range was 0.5 to 1.6, and it predicted the changes between one laboratory's films no better than assuming none. In–Zn and In–Ga–Zn oxides read 0.45 to 0.75, and no oxide of Hf or Zr could be checked. Other temperatures are nearly unchecked, and the cold values can be much lower still, as Si₃N₄'s was at 100 K.", "at_300_k_w_per_m_k": 0.765, "along_x_y_and_z_at_300_k_w_per_m_k": [0.837, 0.75, 0.707], "by_temperature_w_per_m_k": {"100 K": 0.423, "150 K": 0.558, "200 K": 0.652, "250 K": 0.718, "300 K": 0.765, "400 K": 0.822, "500 K": 0.853, "600 K": 0.872}}, "dielectric_response": {"method": "Perturbation theory in r²SCAN+rVV10 by our DFT code, on a shifted 2×2×2 mesh, with the ions' part from the harmonic modes at Γ. One soft mode can dominate that part in a cell.", "known_error": "These weren't themselves checked against measurements. In 356 oxide cells both constants were a median 2% above those of a method in VASP, whose static constant erred by about 25% against measured oxides. That one was 1.6 to 1.8 times too high for five of nine films with much La or Zr, and only 0.4 to 0.6 of the four highest measured constants, those of Nb₂O₅, SrTa₂O₆, LaLuO₃ and a bismuth borate.", "electronic_dielectric_constant": 4.26, "static_dielectric_constant": 14.3, "mean_born_charges_e": {"In": 3.33, "O": -2.09, "Sn": 4.0}}, "notes_on_the_results": {"remarks": ["1 of the 6 melts showed Bragg peaks at first, and ended amorphous only when cooled again, faster."]}, "run_times": ["r²SCAN+rVV10 relaxation, perturbation theory with a field and Allen–Feldman sums in our DFT code (102 atoms): 738 s on 16 vCPUs (AMD EPYC)."]}